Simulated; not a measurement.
{"formula": "Fe2TiO4", "space_group": "P2_1/c", "property": "a structure, formation energy and energy above competing phases from up to four learned potentials", "method": {"name": "a look by learned potentials, starting from the crystal as relaxed in r²SCAN+U (U = 2.5 eV on Fe and 1.4 eV on Ti)", "program": "UPET 0.3.1; MACE 0.3.16; ASE 3.30", "run_in": "the learned potential PET-OMATPES", "as_run": ["Learned potentials relaxed the crystal again, with its symmetry kept, so the structure and all values here come from their relaxations and not from DFT's. They give no moments and no gap. This is PET-OMATPES's structure."], "in_general": "Up to four learned potentials, and not DFT, relax the crystal, its elements and its likeliest competing phases: PET-MAD 1.6 and PET-OMATPES, which learned r²SCAN, and PET-OMat and MACE-MPA-0, which learned PBE. The first that suits it gives the values. None has dispersion or tells magnetic orders apart. For nine in ten dense, nonmagnetic crystals, volume was within 1% of r²SCAN's, and energy above competing phases within 25 meV per atom. ASE relaxes each structure, and our own scripts compare their energies. A gas is taken as a solid, with a fixed correction to r²SCAN's gas in the potentials that learned that functional.", "caveats": ["The real crystal is a cubic inverse spinel, with Ti and Fe mixed on the octahedral sites. This is an ordered model of it, in Imma, whose a and b axes lie at 45° to the cube's."]}, "notes": ["potential | learned from | space group | volume (Å³ per atom) | formation energy (eV per atom) | height above the lowest mixture (meV per atom) | height above the formula's lowest other listed structure (meV per atom)", "PET-OMATPES learned plain r²SCAN, with no Hubbard U and no fitted references, so its energies aren't on the scale of a ground state in r²SCAN+U.", "Fixed settings of the potentials' relaxations of a crystal and its competing phases, unless a run says otherwise: BFGS moves the atoms and the cell together, in steps of up to 0.15 Å, until the forces are under 0.003 eV/Å or ten energies in a row lie within 0.04 meV per atom. It stops after 300 steps, or fewer in a cell of over 20 atoms, and has then settled only if its energy moved by under 2 meV per atom in the last fifth of those steps."], "caution": "Some of these results are doubtful; see the notes after them.", "structure": {"cell": {"a": 5.902, "b": 5.978, "c": 10.661, "beta": 123.46}, "sites": [["Fe", "2a", 0, 0, 0], ["Fe", "2b", 0.5, 0, 0], ["Fe", "4e", 0.1341, 0.0169, 0.3857], ["Ti", "4e", 0.4913, 0.7461, 0.741], ["O", "4e", 0.2739, 0.507, 0.7484], ["O", "4e", 0.277, 0.0075, 0.7523], ["O", "4e", 0.2804, 0.2269, 0.0291], ["O", "4e", 0.2796, 0.7394, 0.031]], "relaxed_in": "r²SCAN+U (U = 2.5 eV on Fe and 1.4 eV on Ti)", "starting_structure": "a guess, made by putting its elements into the structure of NiFe2O4 from the Materials Project"}, "values": {"volume_in_a_learned_potential_at_its_own_relaxed_structure_in_Å³_per_atom": 10.87, "formation_energy_in_a_learned_potential_at_its_own_relaxed_structures_in_eV_per_atom": -2.135, "energy_above_competing_phases_in_a_learned_potential_at_its_own_relaxed_structures_in_meV_per_atom": 50}, "notes_on_the_results": {"notes": ["Learned potentials relaxed the crystal again, with its symmetry kept, so the structure and all values here come from their relaxations and not from DFT's. They give no moments and no gap. This is PET-OMATPES's structure.", "Relaxed Fe₂TiO₄: space group P2_1/c, which is within 0.1 Å of space group Pnma, 28 atoms in the primitive cell, 10.87 Å³ per atom, 4.88 g/cm³", "{\"group\": \"P2_1/c\", \"cell\": {\"a\": 5.976, \"b\": 5.979, \"c\": 10.39, \"beta\": 124.89}, \"sites\": [[\"Fe\", \"2a\", 0, 0, 0], [\"Fe\", \"2b\", 0.5, 0, 0], [\"Fe\", \"4e\", 0.1256, 0.0212, 0.3801], [\"Ti\", \"4e\", 0.4839, 0.7287, 0.7353], [\"O\", \"4e\", 0.2753, 0.495, 0.7507], [\"O\", \"4e\", 0.2739, -0.0039, 0.7497], [\"O\", \"4e\", 0.2747, 0.2266, 0.0234], [\"O\", \"4e\", 0.262, 0.7508, 0.0123]]}", "Neighbours: Fe1 and Fe2 have 6 O at 2.02 to 2.14 Å [FeO₆ octahedron, angles 81 to 99°]. Fe3 has 4 O at 1.94 to 2.00 Å [FeO₄ tetrahedron, angles 105 to 114°]. Ti has 6 O at 1.90 to 2.09 Å [TiO₆ octahedron, angles 80 to 97°]. O1 and O2 have 2 Ti at 1.94 to 2.09 Å and 2 Fe at 1.96 to 2.14 Å. O3 has 3 Fe (1 at 1.94, 1 at 2.02 and 1 at 2.03 Å) and 1 Ti at 2.07 Å. O4 has 1 Ti at 1.90 Å and 3 Fe (1 at 1.98 and 2 at 2.11 Å). The shortest Fe–Ti distance is 2.85 Å, Fe–Fe 2.99 Å and Ti–Ti 3.00 Å.", "PET-OMATPES | r²SCAN | Pnma | 10.87 | −2.135 | 50 | 4", "PET-OMat | PBE | Pnna | 11.70 | not given | not given | 32", "MACE-MPA-0 | PBE | Pnma | 11.84 | not given | not given | 30", "Each potential's energies are on its own scale. It relaxed the elements too, and the listed phases that were likeliest to compete: 16 compounds of other formulas and 4 other structures of this formula. In PET-OMATPES the energy above these competing phases is 50 meV per atom, which is the height above the mixture. The crystal lies within 5 meV per atom of the lowest other listed structure in that potential, which counts as a tie.", "PET-MAD is left out, since it learned from calculations without spin. PET-OMat and MACE-MPA-0 learned the oxides and fluorides of Fe with a Hubbard U and the metal without, so those energies can't be compared. Given the above, the following numbers count as no result, and can be far off. PET-MAD gave a volume of 9.09 Å³ per atom, a formation energy of −2.102 eV per atom, a height of 137 meV per atom above the lowest mixture and a height of 64 meV per atom above the formula's lowest other listed structure. PET-OMat gave a formation energy of −1.305 eV per atom and a height of 124 meV per atom above the lowest mixture. MACE-MPA-0 gave a formation energy of −1.222 eV per atom and a height of 133 meV per atom above the lowest mixture.", "In PET-OMATPES, the lowest mixture is 89% Fe₆Ti₄O₁₅ (from the Materials Project, space group P-1), 6% Fe₃O₄ (space group Fd-3m) and 4% elemental Fe (space group Im-3m), by atoms. In PET-OMat, it is 50% Fe₃O₄ (space group Fd-3m), 43% TiO₂ (from the Materials Project, space group C2/m) and 7% elemental Fe (space group Im-3m), by atoms. In MACE-MPA-0, it is 50% Fe₃O₄ (from the Materials Project, space group Imma, relaxed from C2/c), 43% TiO₂ (from the Materials Project, space group C2/m) and 7% elemental Fe (space group Im-3m), by atoms. In PET-MAD, it is 71% Fe₃TiO₆ (from the Materials Project, space group R3), 21% TiO₂ (from the Materials Project, space group I4_1/amd) and 7% elemental Fe (space group Im-3m), by atoms. In PET-OMATPES, the formula's lowest other listed structure is Fe₂TiO₄ (from the Materials Project, space group C2/c). In PET-OMat, MACE-MPA-0 and PET-MAD, it is Fe₂TiO₄ (space group Fd-3m).", "Relaxing the crystal took 32 steps in PET-OMATPES (from PET-OMat's result), 49 steps in PET-OMat and 26 steps in MACE-MPA-0."]}, "run_times": {"this_calculation": ["The learned potentials MACE-MPA-0, PET-MAD, PET-OMat and PET-OMATPES, relaxation in each, 25 runs: from 20 s (14 atoms) to 99 s (70 atoms) on 4 vCPUs, summing to 18 min."]}}